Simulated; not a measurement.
{"formula": "AlNbO4", "space_group": "Pnc2", "property": "band gap under pressure", "method": {"name": "r²SCAN, from cells of slightly less and more volume with the shape and atoms relaxed, at 0 K", "program": "dft", "known_error": "In our tests of r²SCAN on nine mostly stiff crystals without moments, the gap's dE/d ln V was on average 1.0 eV from the measured one and its dE/dP 7 meV per GPa, though a soft crystal's error per GPa can be many times that."}, "notes": ["The remaining notes are on the crystal's structure and ground state.", "In a wide-gap oxide of Ti, V, Nb, Ta, Mo or W, the gap in r²SCAN is typically 0 to 15% below the measured edge of absorption, by our tests."], "caution": "Some of these results are doubtful; see the notes after them.", "structure": {"cell": {"a": 4.82, "b": 4.601, "c": 5.459}, "sites": [["Al", "2a", 0, 0, 0], ["Nb", "2b", 0.5, 0, 0.3577], ["O", "4c", 0.1741, 0.2341, 0.2687], ["O", "4c", 0.3172, 0.7161, 0.544]], "relaxed_in": "r²SCAN", "starting_structure": "a guess, made by putting other elements into a known structure and scaling its cell"}, "values": {"gap_slope_with_pressure_meV_per_GPa": 3.3, "gap_slope_with_log_volume_eV": -0.68, "least_direct_gap_slope_with_log_volume_eV": -0.47, "hydrostatic_bulk_modulus_GPa": 206}, "ground_state": {"method": "r²SCAN", "program": "dft", "energy_above_hull_meV_per_atom": 40, "band_gap_eV": 3.55, "magnetic_order": "none"}, "notes_on_the_results": {"notes": ["With 2% less and more volume (steps of 0.02 in ln V), and the shape and atoms relaxed, the pressure changes by +4.23 and −3.99 GPa, which is a bulk modulus of 206 GPa. Each 1% of volume changes a by 0.31%, b by 0.19% and c by 0.50%.", "The r²SCAN gap changes by +16 meV when squeezed and by −11 meV when stretched, so dE/d ln V is −0.68 eV and dE/dP is 3.3 meV per GPa.", "The least direct gap changes by +10 meV when squeezed and by −9 meV when stretched, so its dE/d ln V is −0.47 eV and its dE/dP is 2.3 meV per GPa.", "A slope of under 1 eV in the volume is within the method's error, so even its sign is unsure.", "The remaining notes are on the crystal's structure and ground state.", "The crystal lies 40 meV per atom above another structure of this formula, one from the Materials Project in space group C2/m."]}, "run_times": {"this_property": ["r²SCAN relaxation in a fixed cell, 6 runs (12 atoms, 300 k-points): from 9 s (3 steps) to 18 s (4 steps) on 16 vCPUs, summing to 76 s.", "r²SCAN single point with band energies, 3 runs (12 atoms, bands at 69 k-points): from 12 s (72 k-points) to 14 s (96 k-points) on 4 vCPUs (AMD EPYC), summing to 39 s.", "Together these used 23 vCPU-minutes."]}}